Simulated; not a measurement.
{"formula": "Fe5B3", "space_group": "I4/mcm", "property": "surface energy and work function", "of": {"face": "(1 1 0)", "terminations": ["2 Fe, with Fe2B2 at 0.60 Å beneath it as cut", "B, with Fe4B2 at 0.90 Å beneath it as cut"]}, "method": {"name": "r²SCAN on a slab", "program": "dft", "known_error": "In our r²SCAN tests on four faces of Fe and Ni, work functions were 0.25 to 1.0 eV too low, and Fe's mean surface energy matched measurement; other magnets' are untested."}, "notes": ["The slab was started in the crystal's magnetic order, and no other was tried at the face.", "The surface stress is rough: in our test on one face of a metal, it went from 0.8 to 1.9 N/m with the mesh and the thickness.", "The moments are sizes, for each element's outermost atoms, however deep those lie. Each is within a sphere whose radius is about 0.4 of its atom's shortest bond, so a change in that bond at the face changes the value by that alone.", "The cut breaks 47.7 Fe–Fe (2.47 to 2.82 Å) and 37.1 Fe–B (2.15 to 2.24 Å) bonds per nm², for the two new faces together.", "The slab's two sides differ, so its energy and stress are their means, and any pair of numbers is in the order of the terminations.", "The slab is bare and stoichiometric. A learned potential (PET-OMat) chose its cut and starting positions, from which r²SCAN relaxed it, with its middle held. A reconstruction may have been missed, and no other thickness was tried.", "The remaining notes are on the crystal's structure and ground state.", "r²SCAN puts the magnetic metals Cr, Fe and Co too low in energy beside many of their compounds, so one that has been made can seem unstable, most of all where that element is among its competing phases.", "r²SCAN can give a metal moments that are too large, or that the real one lacks, and can choose the wrong order."], "structure": {"cell": {"a": 5.377, "c": 9.922}, "sites": [["Fe", "4c", 0, 0, 0], ["Fe", "16l", 0.1705, 0.6705, 0.1466], ["B", "4a", 0, 0, 0.25], ["B", "8h", 0.3819, 0.8819, 0]], "relaxed_in": "r²SCAN", "starting_structure": "a calculated one, made by putting other elements into a structure from the Materials Project or the Crystallography Open Database and relaxing it with the learned potential PET-OMat", "slab": {"atoms": 48, "thickness_A": 11.4, "surface_cell": {"a": 6.25, "b": 6.25, "gamma": 105.1}}}, "values": {"mean_surface_energy_J_per_m2": 2.83, "work_function_eV": [4.29, 5.06], "mean_tensile_surface_stress_averaged_over_directions_N_per_m": 3.7, "outer_atoms_move_out_from_slab_middle_A": [{"Fe": -0.09}, {"B": -0.15}], "moment_within_spheres_of_topmost_atoms_μB": [{"Fe": 2.66}, {"Fe": 2.38}], "their_moment_within_spheres_in_the_crystal_μB": [{"Fe": 2.4}, {"Fe": 2.4}]}, "ground_state": {"method": "r²SCAN", "program": "dft", "energy_above_hull_meV_per_atom": 12, "magnetic_order": "ferromagnetic"}, "notes_on_the_results": {"notes": ["Another cut of this face gives 2.9 J/m², as the mean of its two sides."]}, "run_times": {"this_property": ["The learned potential PET-OMat, first guess at the structure, which DFT may not use (16 atoms): 10 s on 4 vCPUs (AMD EPYC).", "The learned potential PET-OMat, screening and relaxations of candidate slabs, 5 runs: from 40 s (at most 96 atoms, 1 face) to 3.1 min (at most 96 atoms, 12 faces) on 16 vCPUs (AMD EPYC), summing to 6.7 min.", "r²SCAN relaxation in a fixed cell (48 atoms, 49 k-points, spin-polarised, cell with vacuum, 5 steps): 6 s on one H100 GPU.", "r²SCAN relaxation in a fixed cell, 3 runs (spin-polarised, cell with vacuum): from 60 s (48 atoms, 36 k-points, 5 steps) to 10 min (96 atoms, 28 k-points, 7 steps) on 16 vCPUs (AMD EPYC), summing to 15 min.", "r²SCAN single point (48 atoms, 121 k-points, spin-polarised, cell with vacuum): 4.8 min on 4 vCPUs (Intel Xeon 6975P-C).", "r²SCAN single point, 4 runs (spin-polarised): from 66 s (16 atoms, 1,694 k-points) to 4.4 min (96 atoms, 64 k-points, cell with vacuum) on 16 vCPUs, summing to 11 min.", "r²SCAN single point, 3 runs (spin-polarised): from 4 s (16 atoms, 1,458 k-points) to 13 s (96 atoms, 55 k-points, cell with vacuum) on one H100 GPU, summing to 24 s.", "r²SCAN relaxation in a fixed cell, 2 runs (spin-polarised, cell with vacuum): 3.4 min (48 atoms, 42 k-points, 6 steps) and 6.0 min (96 atoms, 18 k-points, 5 steps) on 16 vCPUs (Intel Xeon).", "r²SCAN single point, 4 runs (spin-polarised): from 2.2 min (16 atoms, 1,386 k-points) to 8.2 min (96 atoms, 45 k-points, cell with vacuum) on 16 vCPUs (Intel Xeon), summing to 22 min.", "Together these used 17 vCPU-hours and 30 s of an H100.", "These runs were for 6 cuts of its faces together."]}}